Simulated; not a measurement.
{"formula": "Na2Am(CO3)(PO4)", "space_group": "P2_1/m", "property": "refractive index and optical absorption", "method": {"name": "r²SCAN by independent particles, moved to HSE06's gap, without excitons, local fields, phonons or spin–orbit coupling", "program": "dft", "known_error": "In our test on PbTe, whose gap spin–orbit coupling nearly closes, this method falsely made it a solar cell of 28% efficiency."}, "notes": ["Spin–orbit coupling, which is left out, splits a partly filled f shell, and may change the gap and this spectrum markedly.", "The onsets share the error of HSE06's gap. We have no test on such magnets, and in our tests on four magnetic dioxides of actinides HSE06 missed the measured gap by 0.3 eV on average.", "Coordinates of k are in the reciprocal axes of the conventional cell.", "The remaining notes are on the crystal's structure and ground state.", "Nearly all the compounds of Am from which the hull is built are copies of like elements' compounds, so a missing competing phase is likelier than usual.", "A partly filled 5f shell has several states in r²SCAN, and a calculation can end in one that is up to 0.1 eV per atom above the lowest, with another gap and another ranking of the magnetic orders. In our tests against measurement, r²SCAN bound trivalent americium too weakly, by about 0.8 eV for each Am atom, and tetravalent by 0.4. So it can make americium divalent where it really isn't.", "The ground state's moments on americium are the spins alone, without the orbital moments that spin–orbit coupling brings. In trivalent americium, the usual kind, the orbital moment cancels the spin, so americium may really have no moment.", "r²SCAN puts the filled 5f levels of americium too high and the empty ones too low, so the real gap may be much wider than r²SCAN's, as it was by 1.5 to 2 eV in our tests of three dioxides.", "The ground state's two gaps alone don't show whether spin–orbit coupling has inverted the bands.", "With spin–orbit coupling a gap in r²SCAN is usually too narrow, unless the bands are inverted, so it needn't be nearer the real one than the gap without.", "r²SCAN can choose the wrong magnetic order, or give one to a crystal that really has none."], "caution": "Some of these results are doubtful; see the notes after them.", "values": {"refractive_index_at_long_wavelengths": 1.6, "electronic_permittivity": 2.55, "refractive_index_at_589_nm": 1.62, "refractive_index_at_589_nm_by_polarisation": {"along b": 1.56, "at 17° from a": 1.63, "at 17° from c": 1.67}, "birefringence_at_long_wavelengths": 0.102, "birefringence_at_589_nm": 0.11, "abbe_number": 34, "onset_of_direct_absorption_at_1_per_μm_eV": 3.24, "onset_above_band_gap_eV": 0.12, "onset_of_direct_absorption_at_10_per_μm_eV": 3.5, "direct_absorption_at_589_nm_per_μm": 0, "efficiency_of_an_ideal_solar_cell_0.5_μm_thick_by_direct_absorption_percent": 1.8}, "structure": {"cell": {"a": 5.16, "b": 7.063, "c": 9.276, "beta": 89.67}, "sites": [["Na", "4f", 0.2475, 0.0078, 0.2035], ["Am", "2e", 0.2231, 0.25, 0.5984], ["C", "2e", 0.245, 0.25, 0.9047], ["P", "2e", 0.7223, 0.25, 0.4053], ["O", "2e", 0.0282, 0.25, 0.8332], ["O", "2e", 0.2536, 0.25, 0.0392], ["O", "2e", 0.4323, 0.25, 0.3644], ["O", "2e", 0.4517, 0.25, 0.823], ["O", "2e", 0.7212, 0.25, 0.5737], ["O", "4f", 0.1328, 0.5738, 0.6475]], "relaxed_in": "r²SCAN", "starting_structure": "a guess, made by putting other elements into another crystal's structure, with its cell estimated from like compounds, by learned potentials and a fit to DFT's volumes"}, "ground_state": {"method": "r²SCAN", "program": "dft", "energy_above_hull_meV_per_atom": 36, "magnetic_order": "ferromagnetic", "kind_of_order_is_decided_in_this_method": false}, "notes_on_the_results": {"notes": ["Spin–orbit coupling takes much of r²SCAN's gap, so this spectrum, which lacks it, may be far from the real one.", "Every transition is moved up by 2.59 eV, which makes the least direct gap 3.21 eV, as in HSE06. The band gap in HSE06 is 3.12 eV, and without phonons nothing is absorbed between the two.", "The transition across r²SCAN's least direct gap, at the zone-boundary point k = (0.5, 0, 0.5), is forbidden or nearly so: its Kane energy 2|p|²/m is under 0.01 eV. No transition at that point up to 3.0 eV higher has a mean Kane energy of 1 eV.", "Some polarisation reaches 1 per μm at 3.21 eV, and at 3.44 eV all of them do, a spread of 0.24 eV. The first polarisation lies along b and the last at 11° from c, 90° apart. In between, the strongest absorption falls back to 1.2 per μm, at 3.36 eV.", "Up to 10 eV, the mean ε₂, smoothed by 0.1 eV, has 5 peaks, of which the lowest in energy and the most prominent are 0.56 at 3.5 eV, 1.2 at 5.1 eV, 0.47 at 6.4 eV and 0.91 at 7.4 eV.", "Sunlight (AM1.5G) offers 1.3 mA/cm² above the band gap of 3.12 eV, of which a film 500 nm thick on a mirror, with no reflection at its front, absorbs 0.7 by direct transitions. With only the radiative loss of a perfect absorber with that gap, a film's efficiency would be 1.8%. That is as uncertain as the absorption near the edge.", "The shift exceeds the gap that it corrects, so the strength of the absorption near the edge is uncertain. Where that absorption is strong, the index is uncertain too, even at long wavelengths. In a magnet one shift for all transitions is crude, and those within an ion's own shell, which colour many such crystals, are missing. Local fields, which are strong in a molecule or a molecular ion, would lower the index most along its bonds, and can halve the birefringence, though they hardly changed a carbonate's. With Am, spin–orbit coupling could lower the edge by anything from almost nothing to about 1.2 eV, and no value from this spectrum is corrected for that. If p, d or f levels of Am form a band edge, spin–orbit coupling mixes them, which can brighten a weak or forbidden transition, though not one that parity forbids, and can shrink the spread between polarisations. r²SCAN misplaces the f levels of Am, so the transitions from or to them are unreliable.", "The remaining notes are on the crystal's structure and ground state.", "The magnetic order is undecided, since the lowest states are too close to rank with confidence."]}, "run_times": {"this_property": ["HSE06 single point with band energies, 2 runs (24 atoms, 24 k-points, bands at 5 k-points, spin-polarised): 8.3 to 11 min each on 16 vCPUs (Intel Xeon).", "PBEsol+U single point, 2 runs (24 atoms, 12 k-points, spin-polarised): 37 to 47 s each on 4 vCPUs (Intel Xeon).", "PBEsol+U search for the lowest filling of the orbitals (24 atoms, 12 k-points, spin-polarised, light settings): 4.8 min on 4 vCPUs (Intel Xeon).", "r²SCAN single point with independent-particle optics, 2 runs (24 atoms, 120 k-points, spin-polarised): 2.5 min (1 k-point for the optics, 55 empty bands) and 17 min (97 empty bands, k·p interpolation between the k-points) on 16 vCPUs (Intel Xeon).", "Together these used 11 vCPU-hours."]}}